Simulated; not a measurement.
{"formula": "Ag3In8Ga", "space_group": "Pm-3m", "property": "plasma frequency and Fermi velocity", "method": {"name": "r²SCAN", "program": "The DFT code and BoltzTraP2 26.3.1", "known_error": "In our tests on 28 metals, its plasma frequencies missed the measured ones by 13% in the median and were mostly too high, most of all in the magnets Fe and FeSn, at 1.7 and 2.6 times the measured."}, "notes": ["BoltzTraP2 interpolated the bands from 489 irreducible k-points. The sums over the Fermi surface are at 300 K, without spin–orbit coupling. The plasma frequency is Drude's, unscreened. All electrons are taken to have one mean free path λ, which isn't calculated. Correlations that make electrons heavier are left out."], "values": {"plasma_frequency_eV": 6.33, "rms_fermi_velocity_1e5_m_per_s": 10.7, "resistivity_times_mean_free_path_1e-16_ohm_m2": 13.8}, "structure": {"cell": {"a": 6.631}, "sites": [["Ag", "3c", 0, 0.5, 0.5], ["In", "8g", 0.2512, 0.2512, 0.2512], ["Ga", "1a", 0, 0, 0]], "relaxed_in": "r²SCAN", "starting_structure": "a calculated one from the Alexandria database"}, "ground_state": {"method": "r²SCAN", "program": "dft", "energy_above_hull_meV_per_atom": 3, "magnetic_order": "none"}, "notes_on_the_results": {"notes": ["On their own k-mesh, these sums have 0.32 states per eV and atom at the Fermi level."]}, "run_times": {"this_property": ["r²SCAN single point with band energies, 2 runs (12 atoms, 256 k-points): 16 s (bands at 19 k-points) and 20 s (bands at 40 k-points) on 4 vCPUs (AMD EPYC).", "r²SCAN single point with band energies, 7 runs (12 atoms, 256 k-points): from 12 s (bands at 85 k-points) to 32 s (bands at 489 k-points) on 16 vCPUs, summing to 2.6 min.", "BoltzTraP2, band interpolation and Boltzmann transport, 5 runs (12 atoms, 10 bands): from 9 s (19 irreducible k-points) to 22 s (489 irreducible k-points) on 4 vCPUs (Intel Xeon), summing to 78 s.", "Together these used 49 vCPU-minutes."]}}